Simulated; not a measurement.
{"formula": "HfTiPd6", "space_group": "P4/mmm", "property": "Bader charges", "method": {"name": "r²SCAN, with Bader's analysis of the density", "program": "our DFT code", "known_error": "In our tests on over 100 crystals, our DFT code's and VASP's mean charges of an element differed by 0.01 e in the median, and by about 0.3 e at most, in perchlorates, where our DFT code's match a calculation with all the electrons."}, "notes": ["Sites are numbered by element in the order of the structure's list, and are given only where an element's atoms differ by 0.05 e or more.", "A Bader charge is not an oxidation state: in a salt it's usually smaller, and in an alloy it also counts how the atoms share the space.", "Our own script averages the atoms' charges, and gives any maximum of the density on a bond between two like atoms of a non-metal or metalloid to those atoms.", "Electrons between the atoms, as in an electride, count as an atom's unless the density has a maximum there.", "The values leave out spin–orbit coupling."], "caution": "The crystal's structure or ground state is in some doubt; see the notes after the results.", "structure": {"cell": {"a": 3.939, "c": 7.874}, "sites": [["Hf", "1a", 0, 0, 0], ["Ti", "1b", 0, 0, 0.5], ["Pd", "1c", 0.5, 0.5, 0], ["Pd", "1d", 0.5, 0.5, 0.5], ["Pd", "4i", 0, 0.5, 0.2551]], "relaxed_in": "r²SCAN", "starting_structure": "a calculated one from the Alexandria database"}, "values": {"mean_charges_e": {"Hf": 1.85, "Ti": 1.56, "Pd": -0.57}, "charges_of_unlike_sites_e": {"Pd1": -0.62, "Pd2": -0.52, "Pd3": -0.57}, "mean_basin_volumes_Å3": {"Hf": 12.3, "Ti": 9.8, "Pd": 16.7}}, "ground_state": {"method": "r²SCAN", "program": "our DFT code", "energy_above_hull_meV_per_atom": 12, "magnetic_order": "antiferromagnetic", "kind_of_order_is_decided_in_this_method": false}, "notes_on_the_results": {"notes": ["The remaining notes are on the crystal's structure and ground state.", "The magnetic order is undecided, since the lowest states are too close to rank with confidence. DFT often gives a metal weak moments that the real one lacks, so this one's may not be real."]}, "run_times": {"this_property": ["Our DFT code, r²SCAN single point with Bader charges (16 atoms, 400 k-points, spin-polarised): 66 s on 16 vCPUs (AMD EPYC)."]}}